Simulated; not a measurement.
{"formula": "RbFeOsO6", "space_group": "P312", "property": "relaxed structure and formation energy", "method": {"name": "r²SCAN+U (U = 2.5 eV on Fe)", "program": "dft", "known_error": "On oxides and halides with a U in our tests, it missed measured formation enthalpies by 0.03 eV per atom and volumes by 1% on average. Its competing phases and elements may have used any of our builds. Put on one zero, their energies agreed within 0.13 meV per atom in nine of ten, but about one magnetic run in fifty ended in another state."}, "notes": ["A learned potential took the relaxation's first steps, and DFT finished it. No distortion of lower symmetry was looked for, except any that an order of spins or orbitals brings, so the crystal may be unstable against one.", "The values with spin–orbit coupling rest on a further run, with no atom moved and the spins started along c. All the others leave it out.", "The hull is built from a list of measured and predicted phases of these elements, in the same method. Most of those were relaxed by a learned potential and then loosely by DFT, which in a few left the potential's cell as it was.", "The energies of the metals with a U, and of O₂, F₂ and Cl₂, each have a shift that is fitted to measured formation enthalpies.", "The formation energy is relative to bcc Rb, Fe's fitted energy, hcp Os and O₂'s fitted energy.", "Our list of phases has no other structure of this formula, so none was compared.", "Its gap is called direct or indirect in the zone of the magnetic cell, which is twice as large as the crystal's primitive cell and folds its bands.", "In our tests on oxides, the gap in r²SCAN with a U missed measured ones by 0.5 eV on average, and was about as often too wide as too narrow.", "r²SCAN+U can choose the wrong magnetic order, or give one to a crystal that really has none."], "structure": {"cell": {"a": 5.229, "c": 6.152}, "sites": [["Rb", "1a", 0, 0, 0], ["Fe", "1d", "1/3", "2/3", 0.5], ["Os", "1f", "2/3", "1/3", 0.5], ["O", "6l", 0.412, 0.022, 0.6752]], "relaxed_in": "r²SCAN+U (U = 2.5 eV on Fe)", "before_relaxation": {"source": "a calculated one from the Alexandria database", "space_group": "P312", "cell": {"a": 5.293, "c": 6.257}, "sites": [["Rb", "1a", 0, 0, 0], ["Fe", "1d", "1/3", "2/3", 0.5], ["Os", "1f", "2/3", "1/3", 0.5], ["O", "6l", 0.4094, 0.0213, 0.6741]]}}, "values": {"formation_energy_eV_per_atom": -1.381, "energy_above_hull_meV_per_atom": 115, "band_gap_eV": 0.76, "gap_is_direct": false, "least_direct_gap_eV": 0.82, "density_g_per_cm3": 4.87, "volume_Å3_per_atom": 16.19, "magnetic_order": "antiferromagnetic", "kind_of_order_is_decided_in_this_method": true, "net_moment_μB_per_formula_unit": 0.0, "formation_energy_with_spin_orbit_eV_per_atom": -1.38, "band_gap_with_spin_orbit_eV": 0.72, "dimensions_of_bonding": 3, "is_polar": false, "nearest_neighbours_Å": {"Os–O": 1.85, "Fe–O": 2.0, "Rb–O": 2.9}, "neighbours": {"Rb": "6 O at 2.90 Å [RbO₆ octahedron, angles 78 to 105°; 6 more O at 3.72 Å]", "Fe": "6 O at 2.00 Å", "Os": "6 O at 1.85 Å [OsO₆ octahedron, angles 81 to 103°]", "O": "1 Os at 1.85 Å, 1 Fe at 2.00 Å (Os–O–Fe 103°) and 1 Rb at 2.90 Å"}, "shortest_distances_of_other_pairs_Å": {"Fe–Os": 3.02}, "lowest_mixture_of_other_formulas": [{"formula": "Rb2OsO5", "space_group": "P6_3/m", "share_of_atoms": 0.444, "formation_energy_eV_per_atom": -1.589, "structure_is_by_analogy": true}, {"formula": "Fe2O3", "space_group": "R-3c", "share_of_atoms": 0.278, "formation_energy_eV_per_atom": -1.703, "structure_is_from": "the Materials Project"}, {"formula": "OsO4", "space_group": "C2/c", "share_of_atoms": 0.278, "formation_energy_eV_per_atom": -1.141, "structure_is_from": "the Materials Project"}], "energy_above_that_mixture_meV_per_atom": 115}, "notes_on_the_results": {"notes": ["Through its 6 O, Fe shares edges with 3 Os. Through its 6 O, Os shares edges with 3 Fe. That count leaves out Rb.", "Occupations of the d shells' natural orbitals, out of 1 for each spin, with U = 2.5 eV on Fe: Fe, majority 0.99 × 3, 0.98 × 2 and minority 0.27 × 2, 0.10 × 2, 0.07."]}, "run_times": {"relaxation_and_ground_state": ["The learned potential PET-OMat, first guess at the structure, which DFT may not use (9 atoms): 8 s on 4 vCPUs (Intel Xeon).", "r²SCAN+U single point, 8 runs (spin-polarised): from 8 s (9 atoms, 81 k-points) to 41 s (9 atoms, 324 k-points) on 4 vCPUs, summing to 2.4 min.", "r²SCAN+U single point, 3 runs (18 atoms, spin-polarised): from 11 s (96 k-points, light settings) to 31 s (162 k-points) on 16 vCPUs, summing to 58 s.", "r²SCAN+U relaxation (9 atoms, 150 k-points, spin-polarised, 5 steps): 14 s on 16 vCPUs (Intel Xeon).", "r²SCAN+U single point, 3 runs (9 atoms): from 9 s (150 k-points, light settings) to 32 s (81 k-points, spin-polarised) on 4 vCPUs (Intel Xeon), summing to 69 s.", "r²SCAN+U relaxation (9 atoms, 150 k-points, 8 steps): 67 s on 4 vCPUs (Intel Xeon).", "r²SCAN+U relaxation (9 atoms, 294 k-points, 2 steps): 11 s on 16 vCPUs (Intel Xeon).", "r²SCAN+U single point with band energies, 4 runs (18 atoms, spin-polarised): from 8 s (40 k-points, bands at 14 k-points) to 48 s (162 k-points, bands at 160 k-points) on 16 vCPUs (Intel Xeon), summing to 1.7 min.", "r²SCAN+U+SOC single point with band energies (18 atoms, 40 k-points, bands at 14 k-points): 28 s on 16 vCPUs (Intel Xeon).", "Together these used 76 vCPU-minutes."]}}